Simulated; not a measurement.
{"formula": "Cd2BeO3", "space_group": "Cmc2_1", "property": "point defect", "of": {"defect": "Pr on Cd's site"}, "method": {"name": "r²SCAN supercell at one k-point, searched from several starting structures in PBEsol, relaxed in VASP, given its energies by single points in our DFT code, corrected for its size, and set against HSE06's band edges, with the 4f electrons of Pr held in the core, as many as Pr³⁺ has", "program": "VASP 6.6.1 for the supercells' structures, with our DFT code for their energies, our DFT code for the band edges and the permittivity, and pydefect 0.10.1 for the correction", "known_error": "This sort of defect wasn't checked systematically, but donors' levels deeper than 0.1 eV were 0.4 eV from measured ones on average, and anion vacancies' 0.6 eV; any level at which the 4f shell of Pr gains or loses an electron is missing, and so is any charge that needs one; formation energies were 0.5 eV off for Schottky and Frenkel pairs, nearly all in halides, and a like calculation of neutral oxygen vacancies was 0.8 eV off. All those tests but the oxygen vacancies' had VASP's energies for the supercells, and not our DFT code's. The cells weren't relaxed again in our DFT code, which would usually change the energies only slightly."}, "notes": ["Charges from +1 to −1 were calculated, in a supercell of 72 atoms whose images lie 9.9 Å apart. There, at one mean-value k-point, away from Γ, VASP relaxed ten defect structures with PBEsol, and then, with r²SCAN, the best at each charge that the defect held. A relaxation stops, often at its first step in the second functional, once it is predicted to gain under 4 meV more in the first or 8 meV in the second, and that gain is counted. One that runs out of steps may have up to 50 meV left. The size correction (after Kumagai and Oba) uses a static permittivity of 9.6 to 14.1 by axis.", "Only the nearest neighbours are listed, so longer bonds may be left out.", "The remaining notes are on the crystal's structure and ground state.", "The gap of an oxide of Zn, Cd, In or tetravalent Sn in r²SCAN is often half the real one."], "caution": "Some of these results are doubtful; see the notes after them.", "values": {"host_band_gap_eV": 2.15, "stable_charges": [1, 0], "further_charges_may_be_stable": true, "transition_levels": [{"charges": "+1/0", "above_valence_band_eV": 2.12, "below_conduction_band_eV": 0.03, "kind": "shallow donor"}], "formation_energy_with_fermi_level_at_valence_band_top_eV": {"+1": -1.74, "0": 0.38}, "formation_energy_with_fermi_level_in_mid_gap_eV": -0.66, "growth_for_these_energies": {"favours_the_defect": "most", "chemical_potentials_from_elements_at_0_K_eV": {"Pr": -5.1, "Cd": 0.0}, "in_equilibrium_with": ["the phases into which the crystal would decompose, in its place", "elemental Cd", "solid CdO from the Materials Project", "solid Pr₂O₃ from the Materials Project"]}}, "structure": {"cell": {"a": 10.066, "b": 5.78, "c": 4.972}, "sites": [["Cd", "8b", 0.1554, 0.186, 0], ["Be", "4a", 0, 0.3484, 0.4795], ["O", "4a", 0, 0.4127, 0.1562], ["O", "8b", 0.1367, 0.1936, 0.5453]], "relaxed_in": "r²SCAN", "starting_structure": "a calculated one from the Alexandria database"}, "ground_state": {"method": "r²SCAN", "program": "our DFT code", "energy_above_hull_meV_per_atom": 82, "magnetic_order": "none"}, "notes_on_the_results": {"notes": ["Aligned by the mean electrostatic potential, HSE06's valence-band top lies 0.73 eV below r²SCAN's, and its conduction-band bottom 0.23 eV above r²SCAN's, whose gap is 1.19 eV with the supercell's settings. Unless it is said below, a deep level stays put while those edges move, so its depth changes by that edge's shift.", "The formation energies and levels are from single points in our DFT code with r²SCAN, at the same k-point, on the structures that VASP relaxed: the perfect cell's and the defect's at a charge of +1. The elements' energies are our DFT code's too, as the chemical potentials are. The structures, the spins, the orbitals that decide which states count and the band masses are VASP's. So are r²SCAN's own gap and band edges above. Our DFT code holds the 4f electrons of Pr in the core too, with an f projector that was set by agreement with VASP.", "The level (+1/0) is shallow: no deeper state of its electron was found by a search that began in PBEsol, and a hydrogen-like model with a calculated band mass of 0.26 free-electron masses binds it by roughly 0.03 eV.", "At a charge of +1, it has 5 O at 2.27 to 2.60 Å, where Cd had 5 O at 2.18 to 2.72 Å.", "The competing phases have Pr only as trivalent, so a real phase with another valence could raise the defect's least cost. These energies put the crystal 82 meV per atom above its competing phases of other formulas, so it is taken as level with them, which narrows the chemical potentials' range or fixes them.", "The 4f electrons of Pr are held in the core, so any band edge, level or trapping that they would bring is left out. At a charge of −1 the extra electrons spread widely from each of the search's usual starting structures that settled in PBEsol, whose conduction band lies too low. So four distorted starting structures were relaxed again at a k-point where that band lies 1.07 eV higher. None gave a settled structure with those electrons localised in the gap. A DX centre isn't ruled out.", "O₂ is taken as no richer than at 1000 K and 1 bar, and all else is at 0 K. With the Fermi level less than 1.74 eV above the valence-band top its energy is below zero, so it would form until it had pushed the Fermi level back. No growth is in equilibrium with so unstable a crystal. Its own atoms' chemical potentials are on average 0.08 eV higher than those that are used, and one element's may be many times that, which would shift the formation energies, but not the levels."]}, "run_times": {"this_property": ["Our DFT code, r²SCAN single point (12 atoms, 72 k-points): 12 s on 4 vCPUs (Intel Xeon Platinum 8259CL).", "Our DFT code, HSE06 single point with band energies (12 atoms, 150 k-points, bands at 3 k-points): 47 s on 16 vCPUs (AMD EPYC).", "Our DFT code, r²SCAN single point with band energies (12 atoms, 150 k-points, bands at 4 k-points): 7 s on 4 vCPUs (AMD EPYC 9R45).", "Our DFT code, r²SCAN DFPT Γ-point phonons, permittivity and Born charges with their ground state (12 atoms, 160 k-points, further k-points of its own for the field's response): 1.7 min on 16 vCPUs (AMD EPYC).", "pydefect, finite-size charge corrections, 9 runs: 2 to 4 s each on 4 vCPUs, summing to 23 s.", "Our DFT code, r²SCAN single point (72 atoms, 1 k-point, charged cell): 14 s on 16 vCPUs (Intel Xeon).", "Our DFT code, r²SCAN single point (72 atoms, 1 k-point): 21 s on 4 vCPUs (Intel Xeon).", "Its runs, timed or not, include those on the perfect crystal, and any on an element, but not those behind its hull of competing phases."]}}